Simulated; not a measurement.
{"material": "amorphous SiO₂/largely crystalline HfO₂ with an oxide layer of 50% Tm and 50% Zr", "family": "dipole layers between amorphous silica and largely crystalline hafnia", "design": {"dopant": "Tm", "codopant": "Zr", "share": 50}, "added_cations_1e14_per_cm2": {"Tm": 3.63, "Zr": 3.63}, "method": "Learned potentials made this structure. NEP89 quenched the two films, and PET-MAD relaxed them, and then, with every mass set to 25 u, melted the middle of the stack at 5000 K, held it at 3200 K for 4.5 ps, cooled it to 1400 K in 9 ps and then to 100 K, and relaxed it. r²SCAN in our DFT code at 500 eV (PAW, Γ point, dipole correction) then relaxed it for up to 12 steps, towards 0.12 eV/Å. Atoms tagged 0 stayed where the potentials put them, and those tagged 2 moved as one body. The undoped stacks' and crystalline oxides' values were calculated beforehand in our DFT code, with the same PAW files. A threshold shift is the vacuum step of a blank, which is the same stack with a layer of HfO₂, less this stack's. The learned potential is poor for open 4f shells, so it melted Lu in place of Tm, and only the DFT relaxation tells the two apart. There Tm is trivalent, with its 4f electrons held in the core, so their levels are left out of the gap.", "check_against_measurements": "This method missed its check: for six elements, differences between mean shifts were 0.32 V off, where 0.25 was allowed and predicting no change gives 0.44. That supports a large change's direction, and not its size. The other quantities are unchecked. No measured shift was compared for Tm. No measured shift was compared for Zr.", "limits": "There is no silicon channel, gate metal or fixed charge, and the layer was put at the interface by hand. The potentials have no explicit long-range electrostatics. PET-MAD's energies favour large dipoles more than r²SCAN's do, so it probably exaggerates differences between layers. The slab's free faces can set its gap. The melt's height is fixed by an assumed volume for each oxide, which the added thickness mostly repeats.", "note": "This is one small glass. Its step scatters from glass to glass by 0.6 to 1.2 V, depending on the layer, so only the mean of many is a prediction. A state's shares are as our DFT code divides it among the atoms, and another division would give other shares.", "caution": "Some of these results are doubtful; see the notes after them.", "zero_of_the_shifts": "The blank only adds HfO₂ to HfO₂, which should shift nothing, yet its vacuum step lies 0.26 ± 0.05 V from that of the stack with no layer, for an unknown cause. So the zero of these shifts is unsure by about that much, and those from the blank were mostly more negative than the measured ones. This layer's mean shift is negative from the blank and positive from the stack with no layer, so the calculation doesn't show which way it moves a threshold.", "threshold_shift_of_all_cells_V": {"mean": -0.135, "standard_error": 0.071, "cells": 128, "mean_from_the_stack_with_no_layer": 0.13}, "r2SCAN": {"vacuum_step_hafnia_less_silica_eV": -1.8, "slab_gap_eV": 4.34, "highest_filled_state_shares": {"Si": 0.0, "O": 0.95, "Hf": 0.01, "Zr": 0.02, "Tm": 0.01}, "lowest_empty_state_shares": {"Si": 0.0, "O": 0.4, "Hf": 0.6, "Zr": 0.0, "Tm": 0.0}, "threshold_shift_V": 0.32, "largest_force_left_eV_per_angstrom": 0.101, "dopants": {"Tm": {"effective_coordination_number": 5.39, "oxygen_bond_angstrom": 2.195, "share_of_its_oxygens_on_Si": 0.28, "share_of_its_oxygens_on_Hf": 0.56}, "Zr": {"effective_coordination_number": 4.76, "oxygen_bond_angstrom": 2.039, "share_of_its_oxygens_on_Si": 0.22, "share_of_its_oxygens_on_Hf": 0.61}}, "Si_O_Si_bridges": 43, "oxygens_on_one_Si": 10, "O_O_bonds": 0}, "structure_from_the_learned_potentials": {"cell_angstrom": [10.5, 10.5, 29.0], "elements": "Si O Si O O O O O O Si O O Si O O O Si O O O Si O O O Si O O O O O Si O Si Si Si Si Si Si O O O O O Si Si O O O Si O O Si O Si Si O O Si O Si O O O O Si O O O O O Si O O Hf O O O O O O O O Hf Hf O Hf O O Hf O O O O O O O O O Hf Hf Hf Hf Hf Hf Hf O Hf O O O O O Hf Hf Hf Hf O O O Hf O O O Hf O O O Hf O O O O O Hf Hf O O O O Hf O Hf O O Zr Tm O Zr Tm O O O O Zr O O Tm O O Tm O O Zr O O O", "tags": "0010100110000100011111110000010100001110001101101101011001100100011011102112212211121121212121122212121112211112112122112222112222121221121212211111111111111111111111", "positions_angstrom": [[4.132, 8.754, 5.837], [2.688, 8.373, 5.135], [9.484, 8.268, 12.972], [7.721, 10.191, 6.198], [9.23, 7.417, 14.304], [3.812, 10.216, 6.445], [1.936, 1.716, 5.955], [4.223, 2.626, 10.117], [3.515, 9.024, 11.996], [5.612, 3.394, 6.549], [0.353, 2.418, 8.045], [10.269, 0.332, 6.551], [8.254, 7.881, 8.372], [9.416, 2.945, 10.191], [8.756, 3.938, 7.807], [3.432, 5.638, 8.255], [9.342, 2.672, 8.639], [2.138, 1.292, 10.736], [4.303, 8.216, 15.413], [6.688, 2.842, 10.731], [4.273, 8.978, 10.589], [5.28, 5.016, 10.444], [8.488, 3.473, 12.562], [1.564, 6.382, 10.1], [0.407, 1.832, 6.507], [3.043, 1.366, 8.225], [9.001, 9.326, 8.355], [4.945, 4.82, 6.126], [0.233, 7.231, 5.456], [1.819, 6.325, 12.922], [9.237, 6.753, 5.895], [3.559, 7.941, 9.566], [8.638, 3.799, 6.18], [2.546, 6.866, 8.88], [3.883, 5.871, 6.7], [1.753, 7.31, 5.982], [0.854, 6.262, 11.584], [6.942, 3.027, 12.341], [4.319, 10.461, 9.949], [9.83, 2.774, 5.68], [2.514, 5.866, 5.805], [5.71, 3.415, 8.153], [2.727, 3.429, 12.292], [1.932, 2.069, 12.147], [7.04, 8.724, 5.979], [5.943, 4.209, 12.837], [2.249, 1.089, 13.394], [8.46, 1.379, 8.161], [5.501, 3.516, 9.791], [0.31, 2.32, 12.331], [4.424, 7.41, 6.725], [7.199, 7.858, 11.201], [5.634, 8.903, 5.175], [5.561, 5.545, 11.985], [9.836, 3.427, 11.667], [9.16, 6.843, 7.518], [8.917, 5.226, 5.467], [3.428, 1.282, 9.767], [7.988, 7.393, 9.857], [3.354, 1.25, 6.656], [6.888, 8.104, 7.501], [10.326, 7.481, 11.801], [7.098, 3.296, 5.884], [4.581, 2.198, 6.145], [8.854, 0.055, 7.311], [2.573, 3.37, 18.302], [5.84, 8.589, 10.78], [1.863, 7.658, 7.602], [8.125, 8.734, 12.182], [6.861, 6.492, 11.996], [5.979, 1.708, 14.846], [8.114, 7.74, 5.232], [9.098, 1.495, 23.811], [3.829, 10.074, 16.239], [0.034, 1.512, 19.982], [6.289, 1.492, 23.861], [9.098, 4.997, 23.808], [7.903, 6.727, 18.434], [1.359, 3.244, 22.049], [3.854, 8.493, 23.812], [5.259, 4.995, 19.879], [2.743, 1.377, 16.571], [1.38, 8.419, 18.567], [10.393, 10.242, 23.437], [7.961, 3.223, 18.196], [4.013, 3.337, 19.765], [3.849, 1.5, 23.807], [5.327, 6.69, 18.02], [7.726, 1.494, 22.338], [10.496, 2.82, 17.84], [3.89, 6.743, 21.852], [5.237, 8.482, 19.814], [9.104, 8.495, 23.811], [7.08, 1.974, 16.078], [4.752, 2.768, 14.894], [3.846, 4.997, 23.812], [6.288, 4.993, 23.862], [3.884, 3.25, 21.852], [6.722, 4.984, 18.472], [5.143, 6.744, 23.438], [6.77, 8.573, 18.425], [2.477, 4.995, 22.336], [6.659, 1.487, 18.387], [9.393, 6.711, 19.755], [3.938, 6.673, 19.697], [6.609, 3.244, 22.048], [10.396, 6.744, 23.433], [2.81, 5.005, 20.286], [5.252, 0.298, 15.113], [7.923, 10.326, 18.257], [7.954, 1.53, 20.127], [9.135, 3.243, 21.854], [9.398, 3.212, 19.741], [1.485, 1.418, 18.391], [7.726, 4.994, 22.337], [4.141, 10.19, 19.728], [9.138, 10.242, 21.854], [1.039, 4.994, 23.859], [5.247, 1.482, 19.834], [9.372, 10.274, 19.734], [1.038, 1.493, 23.865], [6.295, 8.495, 23.863], [6.612, 10.243, 22.045], [5.138, 3.244, 23.435], [7.054, 5.326, 16.408], [4.251, 5.229, 15.66], [6.614, 6.745, 22.051], [5.146, 10.242, 23.436], [1.362, 10.244, 22.049], [3.888, 10.241, 21.854], [8.003, 8.571, 20.156], [9.138, 6.745, 21.851], [0.307, 10.222, 18.164], [2.481, 8.495, 22.338], [2.475, 1.494, 22.338], [2.718, 1.405, 20.06], [10.448, 4.974, 19.501], [1.365, 6.746, 22.043], [5.28, 3.276, 17.976], [10.389, 3.243, 23.438], [2.841, 9.893, 18.144], [7.73, 8.494, 22.339], [1.045, 8.492, 23.86], [2.71, 8.461, 20.214], [9.06, 2.984, 16.303], [3.052, 4.735, 13.795], [10.328, 9.612, 13.35], [0.822, 0.337, 14.472], [8.799, 6.767, 16.225], [4.411, 6.256, 12.886], [6.685, 1.798, 13.37], [2.109, 9.461, 15.216], [0.057, 4.854, 11.607], [3.654, 3.326, 16.452], [0.017, 8.446, 20.032], [10.085, 1.612, 15.385], [1.047, 5.015, 17.563], [2.524, 6.736, 18.212], [5.367, 10.28, 17.892], [3.05, 8.009, 13.627], [10.439, 7.104, 17.768], [9.774, 4.808, 16.203], [5.511, 6.685, 16.018], [7.029, 8.108, 16.462], [2.011, 4.156, 15.702], [7.986, 4.913, 20.19]]}, "structure_after_r2SCAN": {"cell_angstrom": [10.5, 10.5, 29.0], "elements": "Si O Si O O O O O O Si O O Si O O O Si O O O Si O O O Si O O O O O Si O Si Si Si Si Si Si O O O O O Si Si O O O Si O O Si O Si Si O O Si O Si O O O O Si O O O O O Si O O Hf O O O O O O O O Hf Hf O Hf O O Hf O O O O O O O O O Hf Hf Hf Hf Hf Hf Hf O Hf O O O O O Hf Hf Hf Hf O O O Hf O O O Hf O O O Hf O O O O O Hf Hf O O O O Hf O Hf O O Zr Tm O Zr Tm O O O O Zr O O Tm O O Tm O O Zr O O O", "tags": "0010100110000100011111110000010100001110001101101101011001100100011011102112212211121121212121122212121112211112112122112222112222121221121212211111111111111111111111", "positions_angstrom": [[4.132, 8.754, 5.837], [2.688, 8.373, 5.135], [9.546, 8.211, 12.83], [7.721, 10.191, 6.198], [9.409, 7.26, 14.107], [3.812, 10.216, 6.445], [1.936, 1.716, 5.955], [4.302, 2.494, 10.141], [3.611, 9.057, 11.936], [5.612, 3.394, 6.549], [0.353, 2.418, 8.045], [10.269, 0.332, 6.551], [8.254, 7.881, 8.372], [9.4, 2.903, 10.191], [8.756, 3.938, 7.807], [3.432, 5.638, 8.255], [9.342, 2.672, 8.639], [2.188, 1.104, 10.659], [4.177, 7.723, 15.288], [6.768, 2.786, 10.642], [4.343, 8.943, 10.534], [5.262, 4.905, 10.497], [8.527, 3.229, 12.609], [1.503, 6.271, 9.979], [0.407, 1.832, 6.507], [3.043, 1.366, 8.225], [9.001, 9.326, 8.355], [4.945, 4.82, 6.126], [0.233, 7.231, 5.456], [1.821, 6.24, 12.689], [9.237, 6.753, 5.895], [3.542, 7.891, 9.608], [8.638, 3.799, 6.18], [2.546, 6.866, 8.88], [3.883, 5.871, 6.7], [1.753, 7.31, 5.982], [0.772, 6.182, 11.427], [6.99, 2.808, 12.256], [4.431, 10.378, 9.81], [9.83, 2.774, 5.68], [2.514, 5.866, 5.805], [5.71, 3.415, 8.153], [2.739, 3.3, 12.121], [1.965, 1.918, 12.036], [7.04, 8.724, 5.979], [6.067, 4.018, 12.839], [2.307, 0.961, 13.283], [8.46, 1.379, 8.161], [5.524, 3.439, 9.776], [0.363, 2.217, 12.239], [4.424, 7.41, 6.725], [7.218, 7.739, 11.186], [5.634, 8.903, 5.175], [5.64, 5.359, 12.024], [9.846, 3.315, 11.664], [9.16, 6.843, 7.518], [8.917, 5.226, 5.467], [3.497, 1.18, 9.726], [8.009, 7.317, 9.838], [3.354, 1.25, 6.656], [6.888, 8.104, 7.501], [10.308, 7.445, 11.594], [7.098, 3.296, 5.884], [4.581, 2.198, 6.145], [8.854, 0.055, 7.311], [2.454, 2.799, 17.9], [5.865, 8.45, 10.739], [1.863, 7.658, 7.602], [8.108, 8.644, 12.17], [6.897, 6.362, 11.991], [5.904, 1.169, 14.505], [8.114, 7.74, 5.232], [8.954, 0.938, 23.375], [3.774, 9.591, 15.934], [-0.118, 0.967, 19.576], [6.145, 0.935, 23.425], [8.955, 4.44, 23.373], [7.802, 6.182, 17.976], [1.215, 2.686, 21.614], [3.71, 7.936, 23.376], [5.124, 4.459, 19.435], [2.455, 0.849, 16.124], [1.261, 7.909, 18.161], [10.249, 9.685, 23.002], [7.82, 2.705, 17.789], [3.901, 2.791, 19.343], [3.705, 0.943, 23.371], [5.25, 6.148, 17.554], [7.582, 0.937, 21.902], [10.359, 2.374, 17.489], [3.746, 6.186, 21.416], [5.089, 7.931, 19.361], [8.96, 7.938, 23.376], [6.968, 1.386, 15.758], [4.693, 2.229, 14.602], [3.702, 4.44, 23.377], [6.144, 4.436, 23.427], [3.74, 2.693, 21.416], [6.572, 4.464, 18.009], [4.999, 6.187, 23.002], [6.621, 7.983, 17.973], [2.333, 4.438, 21.9], [6.55, 0.936, 17.973], [9.258, 6.189, 19.336], [3.822, 6.127, 19.235], [6.465, 2.687, 21.613], [10.252, 6.187, 22.998], [2.674, 4.459, 19.837], [5.161, -0.251, 14.679], [7.786, 9.745, 17.836], [7.821, 0.98, 19.693], [8.991, 2.686, 21.419], [9.252, 2.699, 19.324], [1.304, 0.919, 18.03], [7.582, 4.437, 21.902], [4.017, 9.662, 19.332], [8.994, 9.685, 21.418], [0.895, 4.437, 23.424], [5.118, 0.936, 19.423], [9.224, 9.721, 19.298], [0.894, 0.936, 23.429], [6.151, 7.938, 23.428], [6.468, 9.686, 21.61], [4.994, 2.687, 23.0], [6.986, 4.76, 15.941], [4.113, 4.687, 15.465], [6.47, 6.188, 21.616], [5.002, 9.685, 23.0], [1.218, 9.687, 21.614], [3.744, 9.684, 21.419], [7.852, 7.996, 19.722], [8.994, 6.188, 21.416], [0.173, 9.696, 17.745], [2.337, 7.938, 21.902], [2.331, 0.937, 21.903], [2.576, 0.867, 19.665], [10.312, 4.457, 19.153], [1.221, 6.189, 21.608], [5.146, 2.705, 17.564], [10.245, 2.686, 23.002], [2.713, 9.416, 17.771], [7.586, 7.937, 21.903], [0.901, 7.935, 23.425], [2.571, 7.914, 19.788], [8.874, 2.598, 15.916], [2.826, 4.586, 13.649], [10.394, 9.545, 13.158], [0.937, 0.151, 14.389], [8.749, 6.295, 15.83], [4.537, 6.034, 13.044], [6.667, 1.454, 13.079], [2.059, 9.025, 14.914], [-0.029, 4.79, 11.622], [3.509, 2.783, 16.056], [-0.117, 7.925, 19.62], [9.934, 1.225, 15.127], [0.94, 4.497, 17.232], [2.404, 6.222, 17.782], [5.25, 9.759, 17.49], [3.064, 7.834, 13.398], [10.331, 6.573, 17.402], [9.714, 4.364, 15.821], [5.452, 6.13, 15.46], [6.909, 7.54, 15.999], [1.853, 3.665, 15.345], [7.827, 4.379, 19.751]]}, "notes_on_the_results": {"known_limit": "Where our DFT code holds a lanthanide's 4f shell in the core, it uses pslibrary's PAW files with an added f projector. That projector was set by agreement with VASP, so a repeat in VASP isn't wholly independent. "}, "run_times": ["melt and quench of 2 cells with the learned potential PET-MAD, 64 runs (166 atoms): 2,627 to 6,850 s each on 4 vCPUs (AMD EPYC, Intel Xeon).", "r²SCAN relaxation in our DFT code, 128 runs (166 atoms): 137 to 1,995 s each on 16 vCPUs (AMD EPYC, Intel Xeon).", "HSE06 single point in our DFT code, 4 runs (166 atoms): 693 to 1,357 s each on 16 vCPUs (AMD EPYC, Intel Xeon)."]}